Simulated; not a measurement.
{"formula": "TaBO4", "space_group": "I4_1/amd", "property": "surface energy and band edges", "of": {"face": "(1 1 2)", "termination": "O, with O at 0.69 Å and TaB at 1.10 Å beneath it as cut"}, "method": {"name": "r²SCAN on a slab, with HSE06 for the band edges that are marked so", "program": "dft", "known_error": "In our tests on ten faces, ionisation energies were on average 0.4 eV off in HSE06 and 0.8 in r²SCAN, and up to 1.1 and 1.7 too low (MgO), and seven faces' affinities 0.3 and 0.4 eV off on average, and up to 0.9 and 1.2; the surface energy is untested."}, "notes": ["The band edges are the crystal's own, and leave out the face's states in the gap.", "The cut parts a slightly buckled plane of atoms, and a face that ends in the whole plane can have very different values.", "The cut breaks 8.8 B–O (1.47 Å) and 8.8 Ta–O (2.10 Å) bonds per nm², for the two new faces together.", "The slab is bare and stoichiometric. A learned potential (PET-OMat) chose its cut and starting positions, from which r²SCAN relaxed it, with its middle held. A reconstruction may have been missed.", "The values leave out spin–orbit coupling.", "The remaining notes are on the crystal's structure and ground state.", "In a wide-gap oxide of Ti, V, Nb, Ta, Mo or W, the gap in r²SCAN is typically 0 to 15% below the measured edge of absorption, by our tests."], "structure": {"origin_choice": 2, "cell": {"a": 6.223, "c": 5.481}, "sites": [["Ta", "4a", 0, 0.75, 0.125], ["B", "4b", 0, 0.25, 0.375], ["O", "16h", 0, 0.0715, 0.1997]], "relaxed_in": "r²SCAN", "starting_structure": "a measured one from the Crystallography Open Database", "slab": {"atoms": 96, "thickness_A": 18.6, "surface_cell": {"a": 5.18, "b": 8.8, "gamma": 90.0}}}, "values": {"surface_energy_J_per_m2": 1.1, "ionisation_energy_eV": 8.19, "electron_affinity_eV": 4.15, "ionisation_energy_hse06_eV": 9.04, "electron_affinity_hse06_eV": 3.79, "gap_at_face_eV": 3.8, "filled_surface_states_above_valence_top_eV": 0.24, "tensile_surface_stress_averaged_over_directions_N_per_m": 2.9, "outer_atoms_move_out_from_slab_middle_A": {"O": -0.03}}, "ground_state": {"method": "r²SCAN", "program": "dft", "energy_above_hull_meV_per_atom": 0, "magnetic_order": "none"}, "run_times": {"this_property": ["The learned potential PET-OMat, first guess at the structure, which DFT may not use (12 atoms): 8 s on 4 vCPUs (Intel Xeon).", "The learned potential PET-OMat, screening and relaxations of candidate slabs, 3 runs (at most 128 atoms): from 72 s (1 face) to 9.9 min (13 faces) on 16 vCPUs (AMD EPYC), summing to 13 min.", "r²SCAN relaxation in a fixed cell, 3 runs (cell with vacuum): from 44 s (36 atoms, 16 k-points, 5 steps) to 87 s (36 atoms, 16 k-points, 7 steps) on 4 vCPUs, summing to 3.4 min.", "r²SCAN relaxation in a fixed cell, 3 runs (cell with vacuum): from 19 s (60 atoms, 16 k-points, 2 steps) to 33 s (96 atoms, 8 k-points, 5 steps) on 16 vCPUs (AMD EPYC), summing to 75 s.", "r²SCAN single point, 8 runs: from 3 s (12 atoms, 96 k-points) to 45 s (60 atoms, 12 k-points, cell with vacuum) on 4 vCPUs, summing to 2.7 min.", "r²SCAN single point, 4 runs (cell with vacuum): from 11 s (60 atoms, 6 k-points) to 23 s (96 atoms, 12 k-points) on 16 vCPUs (AMD EPYC), summing to 69 s.", "r²SCAN single point with band energies, 3 runs (cell with vacuum): from 22 s (60 atoms, 16 k-points, bands at 24 k-points) to 56 s (96 atoms, 12 k-points, bands at 22 k-points) on 16 vCPUs (AMD EPYC), summing to 1.9 min.", "r²SCAN single point with band energies, 2 runs (12 atoms, bands at 1 k-point): 4 s (45 k-points) and 6 s (4×4×4 k-mesh) on 4 vCPUs (AMD EPYC).", "HSE06 single point with band energies, 2 runs (12 atoms, 45 k-points): 5 s (bands at 1 k-point) and 9 s (bands at 2 k-points) on 16 vCPUs.", "HSE06 single point, 3 runs (cell with vacuum): from 99 s (36 atoms, 9 k-points) to 8.2 min (60 atoms, 6 k-points) on 16 vCPUs (AMD EPYC), summing to 12 min.", "Together these used 8.2 vCPU-hours.", "These runs were for 3 cuts of its faces together."]}}